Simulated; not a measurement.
{"formula": "K2LiBi", "space_group": "Cmcm", "property": "refractive index and optical absorption", "method": {"name": "r²SCAN+rVV10 by independent particles, moved to HSE06's gap, without excitons, local fields, phonons or spin–orbit coupling", "program": "dft", "known_error": "In our test on PbTe, whose gap spin–orbit coupling nearly closes, this method falsely made it a solar cell of 28% efficiency."}, "notes": ["If p, d or f levels of Bi form a band edge, spin–orbit coupling mixes them, which can shrink the spread between polarisations.", "The onsets share the error of HSE06's gap. In our tests on 56 compounds of Tl, Pb or Bi, HSE06 without spin–orbit coupling missed the measured gap by 0.5 eV on average, and was usually too wide.", "The remaining notes are on the crystal's structure and ground state.", "The ground state's two gaps alone don't show whether spin–orbit coupling has inverted the bands.", "Without spin–orbit coupling, the gap in r²SCAN+rVV10 of a compound of Pb, Bi or Po can be far wider than the real one, as it is in PbTe and Bi₂Te₃.", "With spin–orbit coupling a gap in r²SCAN+rVV10 is usually too narrow, unless the bands are inverted, so it needn't be nearer the real one than the gap without."], "caution": "Some of these results are doubtful; see the notes after them.", "values": {"refractive_index_at_long_wavelengths": 2.7, "electronic_permittivity": 7.29, "refractive_index_at_589_nm": 3.68, "refractive_index_at_589_nm_by_polarisation": {"along a": 3.48, "along b": 3.78, "along c": 3.79}, "birefringence_at_long_wavelengths": 0.1, "birefringence_at_589_nm": 0.31, "abbe_number": null, "onset_of_direct_absorption_at_1_per_μm_eV": 1.11, "onset_above_band_gap_eV": 0.25, "onset_of_direct_absorption_at_10_per_μm_eV": 2.05, "direct_absorption_at_589_nm_per_μm": 11, "efficiency_of_an_ideal_solar_cell_0.5_μm_thick_by_direct_absorption_percent": 23.1}, "structure": {"cell": {"a": 10.623, "b": 8.719, "c": 6.327}, "sites": [["K", "8g", 0.1689, 0.3654, 0.25], ["Li", "4a", 0, 0, 0], ["Bi", "4c", 0, 0.744, 0.25]], "relaxed_in": "r²SCAN+rVV10", "starting_structure": "a calculated one from the Alexandria database"}, "ground_state": {"method": "r²SCAN+rVV10", "program": "dft", "energy_above_hull_meV_per_atom": 5, "magnetic_order": "none"}, "notes_on_the_results": {"notes": ["Spin–orbit coupling takes much of HSE06's least direct gap, so this spectrum, which lacks it, may be far from the real one.", "Every transition is moved up by 0.09 eV, which makes the least direct gap 1.02 eV, as in HSE06. The band gap in HSE06 is 0.86 eV, and without phonons nothing is absorbed between the two.", "The transition across r²SCAN+rVV10's least direct gap, at Γ, is allowed: its Kane energy 2|p|²/m is 2.00 eV, as a mean over polarisations (0.00 along a, 0.00 along b and 6.0 along c). Another strong transition lies only 0.09 eV higher, and isn't counted.", "Some polarisation reaches 1 per μm at 1.05 eV, and at 1.14 eV all of them do, a spread of 0.09 eV. By axis, it is first reached at 1.14 eV along a, 1.13 eV along b and 1.05 eV along c.", "Up to 8 eV, the mean ε₂, smoothed by 0.1 eV, has a peak of 15 at 2.5 eV.", "Light of 589 nm lies above the direct gap, so the index there is the real part of a complex one, which we haven't tested and which can change fast with the wavelength. The mean index rises by 0.1461 from 656 to 486 nm, for an Abbe number of 18.4, which doesn't count, since the crystal absorbs at or near those wavelengths.", "Sunlight (AM1.5G) offers 52.1 mA/cm² above the band gap of 0.86 eV, of which a film 500 nm thick on a mirror, with no reflection at its front, absorbs 43.7 by direct transitions. With only the radiative loss of a perfect absorber with that gap, a film's efficiency would be 23.1%.", "Spin–orbit coupling, which is left out, narrows the least direct gap by 0.45 eV, and may move the onsets by as much. A solar cell's efficiency could be far from this one.", "Spin–orbit coupling may invert these bands, which would make this spectrum's edge false."]}, "run_times": {"this_property": ["HSE06 single point with band energies (8 atoms, 54 k-points, bands at 5 k-points): 21 s on 16 vCPUs (Intel Xeon).", "r²SCAN+rVV10 single point with independent-particle optics (8 atoms, 120 k-points, 60-point k-mesh for the optics, 86 bands, k·p interpolation between the k-points): 46 s on 4 vCPUs (Intel Xeon).", "r²SCAN+rVV10 single point with independent-particle optics (8 atoms, 120 k-points, 1 k-point for the optics, 15 empty bands): 28 s on 4 vCPUs (Intel Xeon).", "Together these used 11 vCPU-minutes."]}}